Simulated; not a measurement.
{"formula": "CaZrN2", "space_group": "R-3m", "property": "Seebeck coefficient against doping and temperature", "of": {"carriers": "electrons"}, "method": {"name": "Boltzmann equation at a constant relaxation time, on r²SCAN's bands with spin–orbit coupling", "program": "The DFT code and BoltzTraP2 26.3.1", "known_error": "In our tests on 18 doped crystals with gaps under 1 eV in r²SCAN, it missed 76 measured coefficients by 24 μV/K in the median, and nine in ten by under 100."}, "notes": ["BoltzTraP2 interpolated the bands from 270 k-points that symmetry leaves distinct, and misses further points near the edges by about 1 meV.", "Each mass is that of one parabolic band with as many electrons and the same conductivity or Seebeck coefficient. Those are of the electrons alone, and count the undoped crystal's own among them.", "The values without an axis are for grains of all orientations side by side.", "While one sign of carrier conducts, the coefficient depends on how the relaxation time changes with energy, and not on its length. The second set of values has scattering in proportion to the density of states, which in doped crystals missed measurements by more, nearly always falling short, and sometimes had the wrong sign.", "The highest power factor is sought among the dopings of 10¹⁷ to 10²¹ per cm³ that give the coefficient the carriers' own sign, and leave the Fermi level within 0.5 eV of the gap.", "Doping only moves the Fermi level in the static crystal's bands, which is crude at 10²¹ per cm³. Phonon drag and polarons are left out, and whether the crystal can be so doped or so heated isn't calculated."], "caution": "Some of these results are doubtful; see the notes after them.", "values": {"net_doping_per_cm3": [1e+18, 1e+19, 1e+20, 1e+21], "seebeck_coefficient_microvolt_per_K": {"300 K": [-472, -277, -109, -28], "600 K": [-563, -366, -180, -55], "900 K": [-463, -418, -230, -81]}, "seebeck_coefficient_with_scattering_by_density_of_states_microvolt_per_K": {"300 K": [-420, -229, -74, -13], "600 K": [-511, -316, -135, -27], "900 K": [-435, -365, -179, -44]}, "seebeck_coefficient_by_axis_microvolt_per_K": {"a": {"300 K": [-472, -277, -109, -28], "600 K": [-563, -366, -180, -55], "900 K": [-441, -417, -229, -81]}, "c": {"300 K": [-472, -277, -109, -28], "600 K": [-564, -367, -181, -56], "900 K": [-510, -420, -230, -82]}}, "conductivity_over_relaxation_time_1e18_per_ohm_m_s": {"300 K": [0.089, 0.89, 8.5, 70], "600 K": [0.084, 0.84, 8.2, 69], "900 K": [0.11, 0.8, 7.8, 68]}, "conductivity_over_relaxation_time_by_axis_1e18_per_ohm_m_s": {"a": {"300 K": [0.09, 0.9, 8.6, 70], "600 K": [0.085, 0.85, 8.3, 69], "900 K": [0.12, 0.81, 7.9, 68]}, "c": {"300 K": [0.087, 0.87, 8.3, 69], "600 K": [0.083, 0.82, 8.0, 68], "900 K": [0.11, 0.79, 7.7, 67]}}, "undoped_seebeck_coefficient_microvolt_per_K": {"600 K": -256, "900 K": -206}, "undoped_seebeck_coefficient_with_scattering_by_density_of_states_microvolt_per_K": {"600 K": -241, "900 K": -230}, "undoped_seebeck_coefficient_by_axis_microvolt_per_K": {"a": {"600 K": -178, "900 K": -154}, "c": {"600 K": -459, "900 K": -335}}, "undoped_conductivity_over_relaxation_time_1e18_per_ohm_m_s": {"600 K": 0.0027, "900 K": 0.072}, "undoped_conductivity_over_relaxation_time_by_axis_1e18_per_ohm_m_s": {"a": {"600 K": 0.0029, "900 K": 0.077}, "c": {"600 K": 0.0023, "900 K": 0.061}}, "undoped_carriers_of_each_sign_per_cm3": {"600 K": 2.1e+16, "900 K": 5.9e+17}, "fermi_level_above_the_conduction_band_bottom_eV": {"300 K": [-0.08, -0.01, 0.08, 0.38], "600 K": [-0.21, -0.09, 0.06, 0.37], "900 K": [-0.35, -0.18, 0.01, 0.36]}, "conductivity_mass_in_electron_masses": {"300 K": [0.32, 0.32, 0.33, 0.4], "600 K": [0.33, 0.34, 0.34, 0.41], "900 K": [0.35, 0.35, 0.36, 0.42]}, "seebeck_mass_in_electron_masses": {"300 K": [0.85, 0.85, 0.86, 0.93], "600 K": [0.86, 0.86, 0.87, 0.93], "900 K": [0.88, 0.88, 0.89, 0.94]}, "highest_power_factor_over_relaxation_time_1e10_W_per_m_K2_s": {"300 K": 10, "600 K": 28, "900 K": 50}, "doping_at_that_power_factor_per_cm3": {"300 K": 7e+19, "600 K": 2e+20, "900 K": 4e+20}, "seebeck_coefficient_at_that_power_factor_microvolt_per_K": {"300 K": -132, "600 K": -135, "900 K": -135}, "gap_of_these_bands_eV": 0.81}, "structure": {"cell": {"a": 3.31, "c": 16.788}, "sites": [["Ca", "3a", 0, 0, 0], ["Zr", "3b", 0, 0, 0.5], ["N", "6c", 0, 0, 0.2383]], "relaxed_in": "r²SCAN", "starting_structure": "a calculated one from the Materials Project"}, "ground_state": {"method": "r²SCAN", "program": "dft", "energy_above_hull_meV_per_atom": 0, "magnetic_order": "none"}, "notes_on_the_results": {"notes": ["The undoped crystal's own electrons and holes change the coefficient by 10 μV/K or more up to 10¹⁸ per cm³ at 900 K, and the second set's often at heavier doping and lower temperature too. Those values hang on the gap, and on giving electrons and holes the same relaxation time. r²SCAN usually makes a gap too narrow. HSE06 gives these bands a gap of 1.38 eV.", "The bands have a gap of 0.81 eV, against a gap of 0.83 eV without spin–orbit coupling.", "Within 0.3 eV of their bottom, the conduction bands have minima at the zone-boundary point k = (0, 0.5, 1) (3 valleys). Here k is in the reciprocal axes of the conventional cell. Valleys with a barrier of under 15 meV between them count as one.", "The undoped values hang on the gap, and the coefficient above all on the assumption that electrons and holes have the same relaxation time. At 600 K they hold only for a perfect crystal, since a real one's defects can outnumber so few carriers. At 300 K the gap is too wide for the sums to give them.", "The remaining notes are on the crystal's structure and ground state.", "At its size, the gap in r²SCAN is typically 20 to 40% too narrow, by our tests, and can be under half the real one."]}, "run_times": {"this_property": ["r²SCAN+SOC single point with band energies, 3 runs (4 atoms, 432 k-points): from 15 s (bands at 98 k-points) to 16 s (bands at 102 k-points) on 4 vCPUs (AMD EPYC), summing to 47 s.", "BoltzTraP2, band interpolation and Boltzmann transport (4 atoms, 4 bands, 270 irreducible k-points): 7 s on 4 vCPUs (AMD EPYC).", "BoltzTraP2, band interpolation and search for valleys (4 atoms, 4 bands, 270 irreducible k-points): 7 s on 4 vCPUs (AMD EPYC).", "Together these used 4.1 vCPU-minutes."]}}